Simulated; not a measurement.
{"formula": "PdGeO4", "space_group": "C2/m", "property": "point defect", "of": {"defect": "interstitial O"}, "method": {"name": "DD-RSH-CAM supercell at one k-point, with the atoms held where r²SCAN+rVV10 left them after a search in PBEsol, and corrected for its size", "program": "VASP 6.6.1, with our DFT code for the band gap and the permittivities, and pydefect 0.10.1 for the correction"}, "notes": ["Charges from +2 to −2 were calculated, in a supercell of 72 atoms whose images lie 9.9 Å apart. There, at one mean-value k-point, away from Γ, VASP relaxed 16 defect structures with PBEsol, and then, with r²SCAN+rVV10, the best at each charge that the defect held. A relaxation stops, often at its first step in the second functional, once it is predicted to gain under 4 meV more in the first or 8 meV in the second, and that gain is counted. One that runs out of steps may have up to 50 meV left. The size correction (after Kumagai and Oba) uses a static permittivity of 3.7 to 14.9 by axis.", "VASP then ran DD-RSH-CAM on four of the defect's structures and on the perfect cell, with the atoms held. Those are the states that were stable in r²SCAN or might become so, and the hybrid hasn't tested any other charge. The valence-band top is the perfect cell's highest level, moved by r²SCAN's step from its k-point to the true top, and the gap of 4.1 eV is DD-RSH-CAM's by our DFT code. DD-RSH-CAM's share of exact exchange falls from 100% at short range to 17% at long range, which is the inverse of the crystal's electronic permittivity, and is half way between at 0.3 Å. Where a band edge is made of d levels whose shell isn't full, DD-RSH-CAM's gap can be far too wide: by 1 to 3 eV in the monoxides from MnO to NiO (Liu et al., 2020, J. Phys.: Condens. Matter 32, 015502). In our tests it is 0.7 eV too wide in TiO₂, whose shell is empty, and in LiCoO₂, whose cobalt has no moment, it is 6.5 eV where HSE06 gives 4.2.", "Each charge's spin was chosen at a k-point that splits degenerate levels, and in PBEsol unless another came close there, so a higher one may be the true one. Only its likeliest places were calculated, so a lower one may have been missed. Only the nearest neighbours are listed, so longer bonds may be left out.", "The remaining notes are on the crystal's structure and ground state.", "In our tests on compounds of Rh, Ir, Pd, Pt or Au with oxygen or a halogen, the gap in r²SCAN+rVV10 was typically 30 to 50% narrower than HSE06's, which may itself be too wide."], "caution": "Some of these results are doubtful; see the notes after them.", "values": {"host_band_gap_eV": 4.08, "stable_charges": [1, 0, -1], "transition_levels": [{"charges": "+1/0", "above_valence_band_eV": 1.64, "below_conduction_band_eV": 2.44}, {"charges": "0/-1", "above_valence_band_eV": 3.6, "below_conduction_band_eV": 0.48}]}, "structure": {"cell": {"a": 8.943, "b": 2.937, "c": 5.132, "beta": 101}, "sites": [["Pd", "2a", 0, 0, 0], ["Ge", "2d", 0, 0.5, 0.5], ["O", "4i", 0.1097, 0, 0.3792], ["O", "4i", 0.3891, 0, 0.1441]], "relaxed_in": "r²SCAN+rVV10", "starting_structure": "a calculated one from the Alexandria database"}, "ground_state": {"method": "r²SCAN+rVV10", "program": "our DFT code", "energy_above_hull_meV_per_atom": 95, "magnetic_order": "none"}, "notes_on_the_results": {"notes": ["As the Fermi level rises through the gap, the defect's charge goes from +1 to 0, then −1. (+1/0) lies 1.64 eV above the valence-band top and 2.44 eV below the conduction-band bottom. (0/−1) lies 3.60 eV above the valence-band top and 0.48 eV below the conduction-band bottom.", "Counting from the valence-band top, the study from r²SCAN+rVV10's energies, in HSE06's gap of 3.1 eV, has (+2/+1) at 0.41 eV; (+1/0) at 1.14 eV. That puts (+2/+1) 2.70 eV and (+1/0) 1.97 eV below HSE06's conduction-band bottom.", "At a charge of −1, with one unpaired electron and 54% of the atoms' spin on one Pd, it has 1 O at 1.41 Å, and one O atom has moved 0.8 Å away from it. At a charge of 0, it has 1 O at 1.42 Å, and one O atom has moved 0.8 Å away from it. At a charge of +1, with one unpaired electron and 57% of the atoms' spin on one O, it has 1 O at 1.34 Å.", "At a charge of +2, DD-RSH-CAM leaves a force of 3.5 eV/Å, net of any in the perfect cell, on an atom of a localised state that misses being stable by 0.02 eV, so that state might gain up to some tenths of an eV by relaxing.", "In the study in r²SCAN, the last electron at a charge of −1 is bound hardly more deeply, if at all, than one that traps itself in the perfect crystal, which gains 0.22 eV with its self-interaction avoided. So it may belong or pass to the host, and that charge may not be stable."], "on_the_method": {"known_error": "This sort of defect wasn't checked systematically, but donors' levels deeper than 0.1 eV were 0.4 eV from measured ones on average, and anion vacancies' 0.2 eV."}}, "run_times": {"this_property": ["Our DFT code, r²SCAN DFPT permittivity and Born charges with their ground state (6 atoms, 240 k-points, further k-points of its own for the field's response): 8 s on 16 vCPUs (AMD EPYC).", "Our DFT code, RPA@r²SCAN dielectric matrix at one q-point with its ground state (6 atoms, 9 k-points, 594 empty bands, 150 eV screening cutoff): 10 s on 4 vCPUs (Intel Xeon).", "Our DFT code, DD-RSH-CAM single point (6 atoms, 128 k-points): 29 s on 16 vCPUs (Intel Xeon).", "Our DFT code, DD-RSH-CAM's screened stand-in single point with band energies (6 atoms, 128 k-points, bands at 4 k-points): 29 s on 16 vCPUs (AMD EPYC).", "Our DFT code, r²SCAN single point, 2 runs (6 atoms): 5 s (128 k-points) and 9 s (648 k-points) on 4 vCPUs (AMD EPYC).", "Our DFT code, r²SCAN single point with band energies, 3 runs (6 atoms, 128 k-points): from 6 s (bands at 45 k-points) to 8 s (bands at 235 k-points) on 4 vCPUs (AMD EPYC), summing to 20 s.", "Our DFT code, HSE06 single point with band energies (6 atoms, 128 k-points, bands at 4 k-points): 43 s on 16 vCPUs (AMD EPYC).", "Our DFT code, r²SCAN single point with band energies (6 atoms, 288 k-points, bands at 4 k-points): 7 s on 4 vCPUs (AMD EPYC).", "Our DFT code, r²SCAN DFPT Γ-point phonons, permittivity and Born charges with their ground state (6 atoms, 240 k-points, further k-points of its own for the field's response): 17 s on 16 vCPUs (AMD EPYC).", "pydefect, finite-size charge corrections, 18 runs: 2 to 3 s each on 4 vCPUs, summing to 41 s.", "Its runs, timed or not, include those on the perfect crystal, and the semilocal search for the defect's structures."]}}